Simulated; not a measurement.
{"formula": "HfAg", "space_group": "P4/nmm", "property": "relaxed structure and ground state", "method": {"name": "PBEsol", "program": "dft", "in_general": "The crystal is relaxed with density functional theory in a plane-wave PAW code, using PBEsol, a GGA functional, with spin. DFT starts from a learned potential's guess (PET-MAD or PET-OMat) where that lies near the starting structure, and from the starting structure too where the guess goes far. A few collinear magnetic orders are tried wherever a moment survives, and the relaxation keeps the starting symmetry unless such an order lowers it. All this is at 0 K, for perfectly ordered crystals, without zero-point energy, spin–orbit coupling, a Hubbard U or long-range dispersion forces."}, "structure": {"origin_choice": 2, "cell": {"a": 3.398, "c": 6.521}, "sites": [["Hf", "2c", 0.25, 0.25, 0.1418], ["Ag", "2c", 0.25, 0.25, 0.6146]], "relaxed_in": "PBEsol", "starting_structure": "a calculated one from the Materials Project", "before_relaxation": {"space_group": "P4/nmm", "origin_choice": 2, "cell": {"a": 3.422, "c": 6.572}, "sites": [["Hf", "2c", 0.25, 0.25, 0.1415], ["Ag", "2c", 0.25, 0.25, 0.6159]]}}, "values": {"volume_Å3_per_atom": 18.83, "density_g_per_cm3": 12.63, "formation_energy_eV_per_atom": -0.148, "band_gap_eV": 0.0, "magnetic_order": "none"}, "notes_on_the_results": {"notes": ["Relaxed HfAg: space group P4/nmm, 4 atoms in the primitive cell, 18.83 Å³ per atom, 12.63 g/cm³", "Neighbours: Hf has 6 Ag (4 at 2.88, 1 at 3.08 and 1 at 3.44 Å) and 8 Hf (4 at 3.03 and 4 at 3.40 Å). Ag has 4 Ag at 2.83 Å and 6 Hf (4 at 2.88, 1 at 3.08 and 1 at 3.44 Å) [4 more Ag at 3.40 Å].", "Formation energy: −0.148 eV per atom, from hcp Hf (space group P6_3/mmc) and fcc Ag (space group Fm-3m).", "Magnetism: no moments. No lower state came from starting with parallel spins.", "Band gap (PBEsol): none, so it is a metal. The density of states at the Fermi level, averaged over about 0.1 eV, is 0.53 per eV per atom."]}, "run_times": {"this_calculation": ["PBEsol single point, 4 runs (4 atoms): from 5 s (128 k-points, spin-polarised) to 7 s (400 k-points, spin-polarised, light settings) on 4 vCPUs, summing to 24 s.", "PBEsol relaxation, 2 runs (4 atoms): 11 s (486 k-points, 7 steps) and 33 s (2,744 k-points, 5 steps) on 4 vCPUs.", "PBEsol single point with band energies (4 atoms, 576 k-points, bands at 270 k-points): 11 s on 4 vCPUs (Intel Xeon).", "Together these used 5.3 vCPU-minutes."]}}